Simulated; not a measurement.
{"formula": "FeGe", "space_group": "P6/mmm", "property": "magnetic moments under pressure", "method": {"name": "r²SCAN, from cells of slightly less and more volume with the shape and atoms relaxed, at 0 K", "program": "dft", "known_error": "In our tests of r²SCAN on three strongly magnetic metals, the net moment's fall with pressure was within 12% of the measured one in two of them, but three times too small in YFe₂, and in 29 crystals whose d ln m/d ln V was 1 or more, another meta-GGA found no magnetic order in half, and typically differed by a factor of two in the rest."}, "notes": ["The remaining notes are on the crystal's structure and ground state.", "r²SCAN puts the magnetic metals Cr, Fe and Co too low in energy beside many of their compounds, so one that has been made can seem unstable, most of all where that element is among its competing phases.", "r²SCAN can give a metal moments that are too large, or that the real one lacks, and can choose the wrong order."], "caution": "The crystal's structure or ground state is in some doubt; see the notes after the results.", "structure": {"cell": {"a": 4.986, "c": 4.087}, "sites": [["Fe", "3f", 0.5, 0, 0], ["Ge", "1a", 0, 0, 0], ["Ge", "2d", "1/3", "2/3", 0.5]], "relaxed_in": "r²SCAN", "starting_structure": "a calculated one from the Materials Project"}, "values": {"log_moment_slope_with_log_volume": 1.4, "hydrostatic_bulk_modulus_GPa": 115}, "measured": ["The measured bulk modulus is 135 GPa, at 80 K, by high-pressure x-ray diffraction, on a single crystal (Korshunov et al., arXiv:2409.04325, 2024).", "Crystals usually soften as they warm, so a modulus that is measured at room temperature tends to lie below the true one at 0 K.", "Measured: bulk modulus 135 GPa (hexagonal kagome parent cell, single crystal, high-pressure single-crystal XRD)."], "ground_state": {"method": "r²SCAN", "program": "dft", "energy_above_hull_meV_per_atom": 58, "magnetic_order": "antiferromagnetic", "kind_of_order_is_decided_in_this_method": false}, "notes_on_the_results": {"notes": ["With 2% less and more volume (steps of 0.02 in ln V), and the shape and atoms relaxed, in the same magnetic order, the pressure changes by +2.38 and −2.24 GPa, which is a bulk modulus of 115 GPa. Each 1% of volume changes a by 0.33% and c by 0.33%.", "The integral of the spin density's size, which is 1.31 μB per atom, changes by −2.97% when squeezed and by +2.61% when stretched, so d ln m/d ln V is 1.40.", "The remaining notes are on the crystal's structure and ground state.", "The magnetic order is undecided, since the lowest states are too close to rank with confidence."]}, "run_times": {"this_property": ["r²SCAN relaxation in a fixed cell, 5 runs (12 atoms, 600 k-points, spin-polarised, 1 step): 19 to 68 s each on 16 vCPUs, summing to 2.7 min."]}}